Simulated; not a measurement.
{"formula": "Ta2Te3", "space_group": "C2/m", "property": "electron–phonon coupling and superconductivity", "method": {"name": "Harmonic phonons and their coupling to the electrons by linear response in r²SCAN, without spin–orbit coupling, and then the isotropic Eliashberg equations, with an assumed μ* of 0.13, the conventional value (arXiv:cond-mat/9604124), which we take at the phonons' root mean square energy", "program": "dft", "known_error": "In our tests on 39 superconductors it gave 0.3 to 5.5 times the measured transition temperature, and typically 1.3 times, on 20 its λ was typically 1.5 times the value inferred from experiment, and a few metals that hardly superconduct, or don't, got transitions of up to 12 K."}, "notes": ["The mesh of phonons stands for a supercell 12 Å wide. The electrons' smearing of 0.4 eV, with which the phonons were calculated, can hide a weak charge-density wave. For the sums over the Fermi surface, the phonons and their coupling were interpolated onto a much denser mesh.", "Spin–orbit coupling is left out, which may matter with Ta.", "Our own script gets the gap at 0 K, which is Δ and not 2Δ, from the isotropic transition by Mitrović's fit, the coherence length from that gap, and the penetration depth from λ and the plasma energy, as means over directions for a crystal without defects."], "caution": "Some of these results are doubtful; see the notes after them.", "values": {"electron_phonon_coupling_lambda": 0.49, "lambda_by_the_element_that_moves": {"Ta": 0.23, "Te": 0.25}, "three_lowest_branches_share_of_lambda_percent": 23, "most_strongly_coupled_share_of_the_zone_that_gives_half_of_lambda_percent": 32, "superconducting_temperature_K": 0.56, "superconducting_temperature_at_other_mu_star_K": {"0.10": 1.0, "0.16": 0.27}, "superconducting_temperature_anisotropic_K": 0.68, "superconducting_temperature_by_mcmillans_formula_K": 0.66, "superconducting_temperature_by_allen_and_dynes_formula_K": 0.67, "superconducting_gap_meV": 0.085, "london_penetration_depth_nm": 150, "coherence_length_nm": 480, "sommerfeld_coefficient_with_phonon_enhancement_mJ_per_K2_per_mol_of_formula_units": 5.7, "states_of_both_spins_at_fermi_level_per_eV_per_atom": 0.33, "plasma_energy_eV": 1.6, "root_mean_square_fermi_speed_1e6_m_per_s": 0.29, "coupling_weighted_logarithmic_mean_phonon_energy_meV": 9.0, "coupling_weighted_root_mean_square_phonon_energy_meV": 12, "lambda_times_mean_square_phonon_energy_meV2": 66, "phonon_energy_below_which_half_of_lambda_lies_meV": 9.0, "highest_phonon_energy_meV": 27}, "structure": {"cell": {"a": 14.673, "b": 3.518, "c": 12.294, "beta": 123.47}, "sites": [["Ta", "4i", 0.0835, 0, 0.1448], ["Ta", "4i", 0.2721, 0, 0.6117], ["Te", "4i", 0.0695, 0, 0.361], ["Te", "4i", 0.3104, 0, 0.2878], ["Te", "4i", 0.3968, 0, 0.0277]], "relaxed_in": "r²SCAN+rVV10", "starting_structure": "a measured one from the Crystallography Open Database"}, "ground_state": {"method": "r²SCAN+rVV10", "program": "dft", "energy_above_hull_meV_per_atom": 0, "magnetic_order": "none"}, "notes_on_the_results": {"notes": ["The values aren't for the structure given, but for the one to which it relaxes again in r²SCAN without dispersion forces, where its volume is 4.6% larger and its cell's proportions change by 3%.", "The anisotropic transition temperature is from equations that let the gap vary over the Fermi surface, and follow the density of states away from the Fermi level. At a quarter of that temperature, the middle 90% of the states at the Fermi level have gaps of 0.059 to 0.125 meV, a spread of 69% of their mean. With a transition under 1 K, that spread is unsure, and isn't among the values.", "With an eighth of the points on the mesh for the Fermi surface, λ comes out 2% lower, and the transition within 0.1 K. The full mesh's density of states is within 3% of the converged one. The phonons' own mesh wasn't refined. The phonons were calculated directly at none of the wavevectors that would double the primitive cell, so an instability there could be missed.", "The remaining notes are on the crystal's structure and ground state.", "Learned potentials relaxed some other structures of this formula and put them higher, and DFT didn't calculate them, so one may still be lower."]}, "run_times": {"this_property": ["r²SCAN single point (10 atoms, 48 k-points): 9 s on 4 vCPUs (AMD EPYC).", "r²SCAN relaxation, 2 runs (10 atoms): 16 s (144 k-points, 8 steps) and 25 s (400 k-points, 6 steps) on 16 vCPUs (AMD EPYC).", "r²SCAN DFPT electron–phonon coupling with its ground state, Boltzmann resistivity and Eliashberg equations (10 atoms, 135 k-points, 5-point q-mesh, 2,560-point fine k- and q-mesh): 62 min on 60 vCPUs (AMD EPYC).", "Together these used 62 vCPU-hours."]}}